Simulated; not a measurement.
{"formula": "FePd6Au5", "space_group": "Cmmm", "property": "magnetocrystalline anisotropy and orbital moments", "method": {"name": "r²SCAN with spin–orbit coupling, in the projected form, by second variation, summed by tetrahedra", "program": "dft", "known_error": "On 20 ferromagnetic metals in our tests, given their measured structures and orders, it had the measured easy direction for 16 and the anisotropy constant within a factor of two for 10, but another order can reverse its sign. r²SCAN has no unique form for spins that can tilt. On 60 random magnets with small cells, in the DFT code but with smearing, older PAW data and coarser k-meshes, the spin–orbit part in its multicollinear form, which we trust less, differed from the projected form's by a median of 21%, and had the other sign for 6. In the projected form, second variation came within 10% of self-consistent runs for 56 of the 58 of those that had both."}, "notes": ["These values belong to the calculated collinear order, which may well not be the real one, and another order would have others.", "With so heavy an element, second variation can be a third off a self-consistent result.", "The anisotropy is for 0 K, and includes the dipolar energy. We haven't tested the orbital moments against measurements.", "An element's sites are numbered as they come in the structure.", "The remaining notes are on the crystal's structure and ground state.", "r²SCAN puts the magnetic metals Cr, Fe and Co too low in energy beside many of their compounds, so one that has been made can seem unstable, most of all where that element is among its competing phases.", "r²SCAN can give a metal moments that are too large, or that the real one lacks, and can choose the wrong order."], "caution": "Some of these results are doubtful; see the notes after them.", "structure": {"cell": {"a": 4.077, "b": 12.218, "c": 7.622}, "sites": [["Fe", "2a", 0, 0, 0], ["Pd", "4l", 0, 0.5, 0.2363], ["Pd", "8n", 0, 0.1625, 0.2438], ["Au", "2d", 0, 0, 0.5], ["Au", "4i", 0, 0.3338, 0], ["Au", "4j", 0, 0.3339, 0.5]], "relaxed_in": "r²SCAN", "starting_structure": "a calculated one from the Alexandria database"}, "values": {"anisotropy_constant_MJ_per_m3": 0.11, "anisotropy_energy_meV_per_magnetic_atom": 0.12, "easy_axis": "a", "hard_axis": "c", "direction_is_clear_of_the_k_point_error": false, "spin_magnetisation_T": 0.27, "orbital_moments_μB": {"spins along a": {"Fe": 0.067, "Pd1": 0.023, "Pd2": 0.016, "Au2": 0.018}, "spins along b": {"Fe": 0.059, "Pd1": 0.022, "Pd2": 0.016, "Au2": 0.016}}}, "ground_state": {"method": "r²SCAN", "program": "dft", "energy_above_hull_meV_per_atom": 6, "magnetic_order": "ferromagnetic", "kind_of_order_is_decided_in_this_method": false}, "notes_on_the_results": {"notes": ["Spin–orbit coupling is added to the collinear state by second variation. In r²SCAN the spin moments within atomic spheres are Fe 3.62, Pd1 0.17, Pd2 0.13, Au2 0.03 μB.", "The easiest direction comes out as a. Spins along b cost 0.124 meV per magnetic atom more, and along c, the hardest, 0.137. The barrier between the first two is K = 0.105 MJ/m³, to within about 0.061 from the k-points and how they are summed. K is too near its error, so which direction is easier isn't settled.", "In meV per magnetic atom, the energy along b less that along a is made of +0.129 from spin–orbit coupling in second variation with smearing, −0.027 from removing the smearing and +0.023 from the dipolar fields between the atoms (without a sample's shape). Half the change in each element's spin–orbit energy is Fe +0.064, Pd −0.196, Au +0.189. That splits what two elements cause together equally between them, and would add up to the first part if second order were exact. Here the shares add up to +0.056, which is far from it, so they are at best a rough guide to which element causes the anisotropy.", "Orbital moments are means over a site's atoms, projected on orthogonalised (Löwdin) atomic orbitals, in second variation, and positive where parallel to the atom's spin.", "The anisotropy field 2|K|/M would be 0.98 T and the hardness 1.35, but no field, magnetic hardness or energy product is given as a value, since K's sign isn't settled.", "The dipolar part is summed over the spin density of the run without spin–orbit coupling. It leaves out each atom's field on itself, taking an atom to be all the points that lie nearest to it.", "In its projected form, r²SCAN sees the spin density only along the direction that is being tested, so a tilt of the spins away from that direction has no exchange field.", "By the DFT code's own check, second variation's spin–orbit part may be off even in sign, through terms of higher order in the coupling or too coarse a k-mesh.", "The finest k-mesh has 2,160 points. The directions' energies are summed on it by tetrahedra, which have no smearing but converge more slowly with the k-mesh. The density, the spin and orbital moments and the elements' shares have a Gaussian smearing of 0.1 eV. The PAW data and the cutoff, of 561 eV, are the defaults of the DFT code.", "The remaining notes are on the crystal's structure and ground state.", "The magnetic order is undecided, since the lowest states are too close to rank with confidence."]}, "run_times": {"this_property": ["r²SCAN single point (12 atoms, 270 k-points, spin-polarised): 45 s on 8 vCPUs (Intel Xeon).", "NumPy and SciPy, dipolar sum over the spin density: 7 s on 8 vCPUs (Intel Xeon).", "r²SCAN single point with force-theorem magnetic anisotropy, continued from the converged state (12 atoms, 270 k-points, 2,160-point k-mesh for the non-self-consistent bands, spin-polarised): 7.0 min on 8 vCPUs (Intel Xeon).", "Together these used 63 vCPU-minutes."]}}